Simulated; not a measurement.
{"formula": "RbLi2AsSe4", "space_group": "I-42m", "property": "electric field gradients and quadrupole couplings", "method": {"name": "r²SCAN+rVV10", "program": "dft", "known_error": "In our tests on 74 crystals, 83 quadrupole couplings of various elements lay typically 10% from the measured ones, and within 25% four times in five, though small ones can be far off."}, "notes": ["The gradients are for atoms at rest. Vzz is the tensor's principal value of largest size. A coupling is the size of eQVzz/h, for the isotope's tabulated quadrupole moment Q (Stone, IAEA, INDC(NDS)-0833, 2021).", "The remaining notes are on the crystal's structure and ground state.", "The gap in r²SCAN+rVV10 is typically 20 to 30% too narrow, by our tests."], "structure": {"cell": {"a": 6.991, "c": 8.627}, "sites": [["Rb", "2a", 0, 0, 0], ["Li", "4d", 0, 0.5, 0.25], ["As", "2b", 0, 0, 0.5], ["Se", "8i", 0.1923, 0.1923, 0.3449]], "relaxed_in": "r²SCAN+rVV10", "starting_structure": "a calculated one from the Alexandria database"}, "values": {"sites": {"Rb": {"Vzz_1e21_V_per_m2": 0.121, "asymmetry": 0.0, "isotope": "87Rb", "quadrupole_coupling_size_MHz": 0.391, "highest_NQR_line_MHz": 0.196}, "Li": {"Vzz_1e21_V_per_m2": 0.132, "asymmetry": 0.0, "isotope": "7Li", "quadrupole_coupling_size_MHz": 0.127, "highest_NQR_line_MHz": 0.064}, "As": {"Vzz_1e21_V_per_m2": -0.085, "asymmetry": 0.0, "Vzz_axis": "along c", "isotope": "75As", "quadrupole_coupling_size_MHz": 0.643, "highest_NQR_line_MHz": 0.321}, "Se": {"Vzz_1e21_V_per_m2": 51.9, "asymmetry": 0.17}}}, "ground_state": {"method": "r²SCAN+rVV10", "program": "dft", "energy_above_hull_meV_per_atom": 9, "magnetic_order": "none"}, "notes_on_the_results": {"notes": ["By Löwdin's projections, As's p orbital along the axis of Vzz holds 0.96 electrons, and the two across it 0.94 each on average. These counts move charge from anions to cations, so they compare only between sites with like neighbours, and to about 0.03 electron. In our tests an imbalance of under 0.2 electron followed the gradient poorly."]}, "run_times": {"this_property": ["r²SCAN+rVV10 single point with electric field gradients (8 atoms, 192 k-points): 19 s on 4 vCPUs (Intel Xeon).", "r²SCAN+rVV10 single point (8 atoms, 192 k-points): 28 s on 4 vCPUs (Intel Xeon).", "Together these used 3.1 vCPU-minutes."]}}